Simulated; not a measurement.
{"step": "C2H6* → 2 CH3*", "face": "HfN(100)", "about": "Part of a network of reactions for the thermal atomic layer deposition of HfN on itself. The slab was cut from the crystal at rev-vdW-DF2's lattice (a = 4.529 Å), and is 6.9 Å thick, with its lowest 50% of atoms held and Hf and N outermost. In rev-vdW-DF2 it had the lowest surface energy of 6 endings with the film's own formula, of 6 low-index faces that aren't polar, each in its smallest cell. In rev-vdW-DF2's tests of this slab with Cl, CO and an adatom, a finer k-mesh than the energies' moved an energy of adsorption by up to 0.02 eV (1.1%), a wider cell (where the site was the same) by 0.01 eV (0.6%), and more held layers by 0.07 eV (3.0%), where the percentages are of those energies' mean size. Its low work function can bring the program's warning of density in the vacuum, but 7.5 Å more vacuum moved the energies of NH₃, NH₂ and Br by at most 0.001 eV (0.1% of their binding). Vibrations are taken on a rigid slab, so by the reduced mass the stretch of a bond to one of its N, other than H's, can be a quarter or more too low.", "method": "Plane-wave PAW DFT in our DFT code. rev-vdW-DF2 made the structures and vibrations, from starts that learned potentials proposed, and r²SCAN+rVV10, optB88-vdW and RPBE are single points on those structures. optB88-vdW is close kin to rev-vdW-DF2, so their agreement shows little, and RPBE has no dispersion, so it binds large fragments too weakly. A star marks what is adsorbed. Each fragment is alone in its cell on a clean face, where a film that grows is crowded and rough. Energies are electronic, with no zero-point energy unless they say so. The slab is Hf40N40, with its lowest 40 atoms held, in a cell of 1.03 nm² by 25 Å, with a dipole correction. Its k-mesh is 2×2 shifted for structures and 3×3 for energies, which are extrapolated from a Gaussian smearing of 0.2 eV. Each energy had a search for lower electronic states. rev-vdW-DF2's also tested for a magnet, and the other methods have spin only where it found one. Wavenumbers are with the slab held still, so by the reduced mass the stretch of a bond to one of its atoms is too low, by up to about half where that atom is much the lighter. Reactants and products are each at their lowest found, and apart, from runs that aren't among those timed here. Free molecules and solids were relaxed in rev-vdW-DF2 too, in cells and meshes of their own, and each method has one cutoff for them and the slab. Atoms count as bonded within 1.22 times the sum of their covalent radii plus 0.1 Å, and hollows of different stacking aren't told apart.", "search": "The learned potential PET-MAD began 18 scans and 40 guesses with the bonds half made, and refined the lowest, which it also tried at 24 other places. Another learned potential climbed from 32 copies of the lowest tops. DFT tried 4 of the lowest paths, and a lower one may exist. Moves between sites and conformers are taken to be faster than the step. One calculator jumped between all these structures, which is the likely cause of any warning on its trajectory's energy.", "known_errors": ["Against 15 barriers of small molecules on Ru, Rh, Ir and NiAl, derived from measurements (three are those of functionals that match molecular beams, one of them RPBE), the mean absolute error was 0.41 eV (46% of the mean size) in rev-vdW-DF2, 0.50 (55%) in r²SCAN+rVV10, 0.35 (39%) in optB88-vdW and 0.16 (18%) in RPBE. On average rev-vdW-DF2 put the 7 from the gas 0.56 eV (77%) too low, the 5 splittings on the surface 0.29 eV (31%) too low and the 3 recombinations 0.28 eV (22%) too high. In rev-vdW-DF2, 29 differences between them of over 0.2 eV (0.87 on average) were 58% off, and 86% had the right sign. So rev-vdW-DF2 missed our pass mark (0.2 eV and 25%, with differences under 50% off and 85% right in sign). RPBE met it. Trends between faces are barely tested. No measured case had a halogen, a precursor or a large ligand, or was on Mo or a silicide.", "A random 162 steps were searched again on PET-MAD alone, about three times as hard and from another seed. In rev-vdW-DF2 its top was over 0.1 eV lower (about 14% of a typical barrier) in 24, and that much higher in 11. Only 10 of the lower ones were converged saddles that lead to the products, and those were at most 0.5 eV lower.", "As a test of the program alone, VASP made r²SCAN+rVV10 single points on the same structures for 1099 steps of smaller fragments without spin. Its barriers differed from our DFT code's by a mean 0.004 eV (0.6% of their mean size), and by at most 0.03."], "outcome": "The top is a saddle that was converged on DFT's forces, with a negative curvature along its mode. DFT relaxations from its two sides gave the structures before and after it. Those could stop at 0.05 eV/Å, so either may be a shelf and no true minimum.", "top_above_the_reactants_eV": {"rev-vdW-DF2": 2.23, "r²SCAN+rVV10": 2.24, "optB88-vdW": 2.18, "RPBE": 2.52, "range": "0.34 eV, 15% of their mean size (0.06 eV without RPBE)"}, "top_above_the_free_molecule_eV": {"rev-vdW-DF2": 1.93, "r²SCAN+rVV10": 1.84, "optB88-vdW": 1.82, "RPBE": 2.69, "range": "0.87 eV, 42% of their mean size (0.11 eV without RPBE)", "signs": "agree"}, "reaction_energy_eV": {"rev-vdW-DF2": -0.46, "r²SCAN+rVV10": -0.85, "optB88-vdW": -0.64, "RPBE": -0.6, "range": "0.39 eV, 61% of their mean size (0.39 eV without RPBE)", "signs": "agree"}, "rates": {"about": "By transition-state theory, at kT/h over the highest in free energy of the top and the two sides, with no tunnelling, diffusion or count of equivalent paths. Where two fragments meet, a constant is per site, and is to be multiplied by both coverages. The adsorbate's atoms vibrate harmonically on a rigid slab, with imaginary modes and those under 50 cm⁻¹ raised to that, which understates the entropy of what is loosely bound.", "°C": [200, 300, 400], "forward": {"rev-vdW-DF2_zero_point_change_to_the_top_eV": -0.18, "rev-vdW-DF2_prefactor_over_the_top_at_300_°C_per_s": "8.1e+11", "log10_rate_constant_per_s": {"rev-vdW-DF2": [-10.0, -6.1, -3.3], "r²SCAN+rVV10": [-10.1, -6.2, -3.4], "optB88-vdW": [-9.5, -5.7, -3.0], "RPBE": [-13.1, -8.7, -5.6], "range": [3.6, 3.0, 2.6], "range_without_RPBE": [0.6, 0.5, 0.4]}}, "backward": {"rev-vdW-DF2_zero_point_change_to_the_top_eV": 0.03, "rev-vdW-DF2_prefactor_over_the_top_at_300_°C_per_s": "2.6e+11", "log10_rate_constant_per_s": {"rev-vdW-DF2": [-17.4, -12.4, -8.9], "r²SCAN+rVV10": [-21.7, -15.9, -11.9], "optB88-vdW": [-18.9, -13.6, -9.9], "RPBE": [-22.2, -16.3, -12.2], "range": [4.8, 3.9, 3.3], "range_without_RPBE": [4.3, 3.5, 3.0]}}, "from_the_gas": {"about": "Of an ideal gas that is trapped at every collision, and then either leaves or takes this step, on 15 sites a nm².", "collisions_per_site_and_s_at_10_Pa": [15000.0, 13000.0, 12000.0], "log10_chance_per_collision": {"rev-vdW-DF2": [-21.8, -18.3, -15.8], "r²SCAN+rVV10": [-20.9, -17.5, -15.1], "optB88-vdW": [-20.7, -17.4, -15.0], "RPBE": [-29.9, -25.0, -21.5], "range": [9.2, 7.6, 6.5], "range_without_RPBE": [1.1, 0.9, 0.8]}}}, "in_rev-vdW-DF2": {"apart": {"C2H6*": "no bond to the slab", "CH3*": "C to 1 Hf"}, "along_the_path": {"before": {"eV_against_the_top_on_the_structures_mesh": -2.15, "parting_C1–C5_Å": 1.52, "bonded": "no bond to the slab"}, "top": {"eV_against_the_top_on_the_structures_mesh": 0.0, "parting_C1–C5_Å": 2.06, "bonded": "C to 1 Hf (×2)"}, "after": {"eV_against_the_top_on_the_structures_mesh": -1.93, "parting_C1–C5_Å": 3.0, "bonded": "C to 1 Hf; H to 1 Hf (×2); C to 2 Hf"}}, "at_the_top": {"bonds_to_the_slab_Å": {"C1–Hf(s)": [2.5], "C5–Hf(s)": [2.67]}, "own_bonds_Å": {"C1–H2": 1.1, "C1–H3": 1.1, "C1–H4": 1.13, "C5–H6": 1.11, "C5–H7": 1.1, "C5–H8": 1.09}, "bader_charge_e": -0.56, "bader_charges_e": {"C1": -0.26, "H2": 0.0, "H3": 0.01, "H4": -0.08, "C5": -0.22, "H6": -0.03, "H7": 0.01, "H8": 0.02}, "work_function_eV": {"clean": 2.87, "with_it": 3.05}, "d_band_centre_of_the_bonded_atoms_when_clean_eV": 1.44, "largest_move_of_a_slab_atom_Å": 0.24, "wavenumbers_cm-1": "584i 85 106 128 175 266 288 294 569 611 695 770 1076 1135 1326 1373 1378 1418 2508 2856 2988 3019 3061 3065", "structure_Å": "C1 0.00 0.00 2.45; H2 0.26 -0.92 2.98; H3 -0.34 0.77 3.15; H4 -0.92 -0.25 1.83; C5 1.90 0.79 2.47; H6 2.76 0.23 2.05; H7 1.93 1.88 2.29; H8 1.87 0.59 3.54; Hf(s) 0.77 0.32 0.09"}}, "notes": ["In RPBE the reactant lies above the free molecule at this structure, so that method's rates here mean little.", "No barrier was sought between the gas and its adsorbed state."], "run_times": ["a search for a fragment's poses with the learned potential PET-MAD (88 atoms): 190 s on 16 vCPUs (Intel Xeon).", "a search for a step's saddles with the learned potential PET-MAD (88 atoms): 452 s on 16 vCPUs (Intel Xeon).", "rev-vdW-DF2 search for a saddle and its ends in our DFT code, with the learned potential PET-MAD choosing the steps, 2 runs (88 atoms): 797 to 3,665 s each on 16 vCPUs (AMD EPYC, Intel Xeon).", "rev-vdW-DF2 relaxation of a slab in our DFT code (80 atoms): 41 s on 16 vCPUs (AMD EPYC).", "rev-vdW-DF2 single point on a slab in our DFT code, with a search for lower electronic states, 3 runs (80 to 88 atoms): 50 to 693 s each on 16 vCPUs (AMD EPYC, Intel Xeon).", "r²SCAN+rVV10 single point on a slab in our DFT code, with a search for lower electronic states, 2 runs (80 to 88 atoms): 185 to 614 s each on 16 vCPUs (AMD EPYC, Intel Xeon).", "optB88-vdW single point on a slab in our DFT code, with a search for lower electronic states, 2 runs (80 to 88 atoms): 68 to 73 s each on 16 vCPUs (AMD EPYC).", "RPBE single point on a slab in our DFT code, with a search for lower electronic states, 2 runs (80 to 88 atoms): 60 to 94 s each on 16 vCPUs (AMD EPYC, Intel Xeon).", "searches for saddles and their ends with a learned potential, and not DFT (88 atoms): 31 s on one shared H100.", "rev-vdW-DF2 force constants of an adsorbate by finite differences in our DFT code, 2 runs (88 atoms): 534 to 667 s each on 16 vCPUs (AMD EPYC, Intel Xeon)."]}